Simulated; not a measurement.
{"formula": "RhIr2O6", "space_group": "P321", "property": "Bader charges", "method": {"name": "r²SCAN, with Bader's analysis of the density", "program": "our DFT code", "known_error": "In our tests on over 100 crystals, our DFT code's and VASP's mean charges of an element differed by 0.01 e in the median, and by about 0.3 e at most, in perchlorates, where our DFT code's match a calculation with all the electrons."}, "notes": ["A Bader charge is not an oxidation state: in a salt it's usually smaller, and in an alloy it also counts how the atoms share the space.", "Our own script averages the atoms' charges, and gives any maximum of the density on a bond between two like atoms of a non-metal or metalloid to those atoms.", "Electrons between the atoms, as in an electride, count as an atom's unless the density has a maximum there.", "The values leave out spin–orbit coupling.", "The remaining notes are on the crystal's structure and ground state.", "Without a U, r²SCAN can turn an insulating oxide or halide with moments into a metal.", "r²SCAN can give a metal moments that are too large, or that the real one lacks, and can choose the wrong order."], "structure": {"cell": {"a": 8.73, "c": 4.241}, "sites": [["Rh", "1a", 0, 0, 0], ["Rh", "2d", "1/3", "2/3", 0.4941], ["Ir", "3e", 0.3499, 0, 0], ["Ir", "3f", 0.6839, 0, 0.5], ["O", "6g", 0.1029, 0.2232, 0.2374], ["O", "6g", 0.1117, 0.5756, 0.247], ["O", "6g", 0.2131, 0.4435, 0.7364]], "relaxed_in": "r²SCAN", "starting_structure": "a calculated one from the Alexandria database"}, "values": {"mean_charges_e": {"Rh": 1.58, "Ir": 1.89, "O": -0.89}, "mean_basin_volumes_Å3": {"Rh": 10.8, "Ir": 11.9, "O": 9.8}}, "ground_state": {"method": "r²SCAN", "program": "our DFT code", "energy_above_hull_meV_per_atom": 93, "magnetic_order": "ferromagnetic"}, "notes_on_the_results": {"notes": ["The remaining notes are on the crystal's structure and ground state.", "Spin–orbit coupling takes the ground state's largest spin moment from 0.24 to 0.13 μB."]}, "run_times": {"this_property": ["Our DFT code, r²SCAN single point with Bader charges (27 atoms, 360 k-points, spin-polarised): 2.0 min on 16 vCPUs (Intel Xeon)."]}}